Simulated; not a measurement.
{"formula": "Pr2O2Se", "space_group": "P-3m1", "property": "Bader charges", "method": {"name": "r²SCAN, with Bader's analysis of the density", "program": "our DFT code", "known_error": "In our tests on ten compounds of lanthanides with 4f in the core, our DFT code's charge on the lanthanide was 0.03 to 0.08 e higher than VASP's, and no other element's differed by more."}, "notes": ["A Bader charge is not an oxidation state: in a salt it's usually smaller, and in an alloy it also counts how the atoms share the space.", "Our own script averages the atoms' charges, and gives any maximum of the density on a bond between two like atoms of a non-metal or metalloid to those atoms.", "The remaining notes are on the crystal's structure and ground state.", "Pr is calculated as trivalent, with its 4f electrons held in the core, so their moment and levels are left out. Its PAW file is pslibrary's, regenerated with an added f projector that was set by agreement with VASP.", "The gap in r²SCAN is usually too narrow, but the 4f levels that are left out, above all Pr's and Tb's, can really lie inside a wide gap, and make the real one narrower still."], "caution": "The crystal's structure or ground state is in some doubt; see the notes after the results.", "structure": {"cell": {"a": 4.047, "c": 7.104}, "sites": [["Pr", "2d", "1/3", "2/3", 0.288], ["O", "2d", "1/3", "2/3", 0.6256], ["Se", "1a", 0, 0, 0]], "relaxed_in": "r²SCAN", "starting_structure": "a measured one from the Crystallography Open Database"}, "values": {"mean_charges_e": {"Pr": 2.09, "O": -1.42, "Se": -1.36}, "mean_basin_volumes_Å3": {"Pr": 18.5, "O": 15.6, "Se": 32.5}}, "ground_state": {"method": "r²SCAN", "program": "our DFT code", "energy_above_hull_meV_per_atom": 0, "magnetic_order_without_4f_moments": "none"}, "notes_on_the_results": {"notes": ["The remaining notes are on the crystal's structure and ground state.", "Learned potentials relaxed some other structures of this formula and put them higher, and DFT didn't calculate them, so one may still be lower."]}, "run_times": {"this_property": ["Our DFT code, r²SCAN single point with Bader charges (5 atoms, 450 k-points): 9 s on 4 vCPUs (AMD EPYC)."]}}